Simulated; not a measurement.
{"formula": "Rb2NiSnF6", "space_group": "Fm-3m", "property": "refractive index and optical absorption", "method": {"name": "r²SCAN+U by independent particles, moved to HSE06's gap, without excitons, local fields, phonons or spin–orbit coupling", "program": "dft", "known_error": "We have no test on magnets, and in our tests on 54 other crystals with direct gaps over 1.2 eV, it missed the refractive index measured below the gap by 3% on average."}, "notes": ["In a magnet one shift for all transitions is crude, and those within an ion's own shell, which colour many such crystals, are missing.", "The onsets share the error of HSE06's gap. In our tests on 44 magnetic insulators of 3d metals, HSE06 missed the measured gap, mostly an edge of absorption, by 0.7 eV on average, and was usually too wide.", "The remaining notes are on the crystal's structure and ground state.", "In our tests on five chlorides and bromides, the gap in r²SCAN with a U was up to 1.5 eV too narrow. We have tested no fluoride, whose gap may be several eV too narrow.", "r²SCAN+U can choose the wrong magnetic order, or give one to a crystal that really has none."], "caution": "Some of these results are doubtful; see the notes after them.", "values": {"refractive_index_at_long_wavelengths": 1.66, "electronic_permittivity": 2.75, "refractive_index_at_589_nm": 1.69, "abbe_number": 25, "onset_of_direct_absorption_at_1_per_μm_eV": 4.63, "onset_above_band_gap_eV": 0.18, "onset_of_direct_absorption_at_10_per_μm_eV": 4.7, "direct_absorption_at_589_nm_per_μm": 0, "efficiency_of_an_ideal_solar_cell_0.5_μm_thick_by_direct_absorption_percent": 0.0}, "structure": {"cell": {"a": 8.728}, "sites": [["Rb", "8c", 0.25, 0.25, 0.25], ["Ni", "4a", 0, 0, 0], ["Sn", "4b", 0.5, 0.5, 0.5], ["F", "24e", 0.2311, 0, 0]], "relaxed_in": "r²SCAN+U (U = 2.4 eV on Ni)", "starting_structure": "a calculated one from the Alexandria database"}, "ground_state": {"method": "r²SCAN+U", "program": "dft", "energy_above_hull_meV_per_atom": 105, "magnetic_order": "antiferromagnetic"}, "notes_on_the_results": {"notes": ["Every transition is moved up by 1.04 eV, which makes the least direct gap 4.63 eV, as in HSE06. The band gap in HSE06 is 4.45 eV, and without phonons nothing is absorbed between the two.", "The transition across r²SCAN+U's least direct gap is weak: its Kane energy 2|p|²/m is 0.75 eV, as a mean over polarisations. The first transition at that point whose mean Kane energy is 1 eV or more lies 0.10 eV higher. But absorption is strong just above that gap, so the transition across the least direct gap doesn't describe the edge.", "The polarisations' onsets lie close together: their spread, from where one reaches 1 per μm to where all do, is 0.05 eV.", "Up to 12 eV, the mean ε₂, smoothed by 0.1 eV, has 5 peaks, of which the lowest in energy and the most prominent are 2.7 at 4.9 eV, 3.0 at 6.0 eV, 1.1 at 8.3 eV and 2.2 at 9.6 eV.", "The order of its spins splits polarisations that the given structure makes alike, so the spread of the onsets is unsure, and the birefringence may owe something to that order.", "The remaining notes are on the crystal's structure and ground state.", "The lowest calculated mixture of competing phases rests on the fitted energy of Ni, with which that metal's compounds are usually off by 0.1 eV for each of its atoms, and seldom by over 0.3. Alloys and other metal-rich compounds of Ni are left out in r²SCAN+U, and one of them might lower the mixture."]}, "run_times": {"this_property": ["HSE06 single point with band energies (20 atoms, 25 k-points, bands at 4 k-points, spin-polarised): 53 s on 16 vCPUs (Intel Xeon).", "r²SCAN+U single point with independent-particle optics (20 atoms, 108 k-points, 170 bands, k·p interpolation between the k-points, spin-polarised): 40 s on 16 vCPUs (Intel Xeon).", "r²SCAN+U single point with independent-particle optics (20 atoms, 108 k-points, 1 k-point for the optics, 48 empty bands, spin-polarised): 17 s on 16 vCPUs (Intel Xeon).", "Together these used 29 vCPU-minutes."]}}